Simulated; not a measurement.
{"formula": "SrVO2(SeO3)F", "space_group": "Pbca", "property": "orbital make-up of the electronic states", "method": {"name": "r²SCAN, with Löwdin's projections of the states", "program": "our DFT code", "known_error": "In our tests on 61 crystals, our DFT code and VASP agreed within 0.05 eV on a centre and 1 point on a share nine times in ten, but another choice of orbitals often changes a share by 10 to 60% of itself, and typically moves a centre by 0.1 eV, or by 0.3 for an early metal's d and 0.7 for a metal's p."}, "notes": ["Our DFT code projects the states on free atoms' orbitals, made orthogonal by Löwdin's method, and our own script averages over energy, so counts and shares are approximate.", "A shell's centre is the mean energy of the middle 80% of its filled states, over all its element's atoms, and its marks are the means around their 10% and 90% points. Its count includes its share of the bonds, so a formally empty shell has one too.", "What a shell has below the lowest energy that is counted, as in the 2s bands of N, O and F, is left out, so its count can be short.", "Energies are from the valence-band top, and states are counted down to −12 eV. A shell may have gaps between its marks, so its centre is a mean and needn't be a level. Weight in a distant band can pull a mark far out, and the centre too.", "The shares of the highest filled and the lowest empty state are means over any states that are degenerate with them. Those within 0.3 eV can differ, since a flatter band nearby can outweigh that state.", "The rest of the states lies in shells that aren't named, such as most elements' outer s, or in no orbital, as between the atoms. Most metals' empty p shells aren't projected on, so their neighbours' counts and shares take in part of that weight.", "The empty d shell of Sr is projected on for the shares, and not for the counts.", "The d shell of Sr is wide enough to take in part of the neighbours' states, so its weight in the filled states can be too high.", "These states are calculated without spin–orbit coupling, which would split Se 4p.", "The remaining notes are on the crystal's structure and ground state.", "In our tests on thirteen oxides of pentavalent V, the gap in r²SCAN was from 13% narrower than the measured one to 30% wider, and more often wider."], "values": {"filled_shells": {"V 3d": {"electrons_per_atom": 2.9, "centre_eV": -2.98, "lower_mark_eV": -4.8, "upper_mark_eV": -1.2}, "Se 4p": {"electrons_per_atom": 2.1, "centre_eV": -4.39, "lower_mark_eV": -6.0, "upper_mark_eV": -0.9}, "O 2p": {"electrons_per_atom": 4.8, "centre_eV": -2.18, "lower_mark_eV": -5.1, "upper_mark_eV": -0.4}, "F 2p": {"electrons_per_atom": 5.7, "centre_eV": -3.07, "lower_mark_eV": -4.3, "upper_mark_eV": -1.7}}, "shares_within_0.3_eV_of_the_valence_band_top_percent": {"O 2p": 83, "Se 4p": 5, "V 3d": 3, "F 2p": 1, "Sr 4d": 1, "the rest": 7}, "shares_within_0.3_eV_of_the_conduction_band_bottom_percent": {"V 3d": 69, "O 2p": 23, "Se 4p": 3, "F 2p": 1, "Sr 4d": 1, "the rest": 3}, "shares_of_the_highest_filled_state_percent": {"O 2p": 87, "Se 4p": 4, "V 3d": 3, "F 2p": 1, "the rest": 5}, "shares_of_the_lowest_empty_state_percent": {"V 3d": 69, "O 2p": 22, "Se 4p": 4, "F 2p": 1, "Sr 4d": 1, "the rest": 3}}, "structure": {"cell": {"a": 8.033, "b": 12.888, "c": 9.806}, "sites": [["Sr", "8c", 0.136, 0.1792, 0.2341], ["V", "8c", 0.0862, 0.5962, 0.9511], ["Se", "8c", 0.1707, 0.5915, 0.5542], ["O", "8c", 0.0484, 0.0158, 0.373], ["O", "8c", 0.1284, 0.6122, 0.391], ["O", "8c", 0.1363, 0.1545, 0.5692], ["O", "8c", 0.1859, 0.6684, 0.8428], ["O", "8c", 0.2288, 0.0387, 0.0575], ["F", "8c", 0.0982, 0.7011, 0.1061]], "relaxed_in": "r²SCAN", "starting_structure": "a measured one from the Crystallography Open Database"}, "ground_state": {"method": "r²SCAN", "program": "our DFT code", "energy_above_hull_meV_per_atom": 0, "magnetic_order": "none"}, "run_times": {"this_property": ["Our DFT code, r²SCAN single point with density of states, 2 runs (72 atoms, 3×3×3 k-mesh, 210-point k-mesh for the density of states): 4.6 to 4.8 min each on 16 vCPUs (AMD EPYC).", "Of these, the runs added for the analysis of the shells (methods run: r²SCAN) used 77 vCPU-minutes.", "Of these, the runs added for the analysis of the band edges (methods run: r²SCAN) used 73 vCPU-minutes.", "A calculation may also rest on runs that weren't added for it."]}}